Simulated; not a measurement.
{"formula": "BaTa4O6", "space_group": "P4/mmm", "property": "relaxed structure and formation energy", "method": {"name": "r²SCAN", "program": "dft", "known_error": "On oxides and halides in our tests, it missed measured formation enthalpies by 0.07 eV per atom and volumes by 1% on average. Its competing phases and elements may have used any of our builds. Put on one zero, their energies agreed within 0.13 meV per atom in nine of ten, but about one magnetic run in fifty ended in another state."}, "notes": ["A learned potential took the relaxation's first steps, and DFT finished it. No distortion of lower symmetry was looked for, except any that an order of spins or orbitals brings, so the crystal may be unstable against one.", "The values with spin–orbit coupling rest on a further run, with no atom moved. All the others leave it out.", "The hull is built from a list of measured and predicted phases of these elements, in the same method. Most of those were relaxed by a learned potential and then loosely by DFT, which in a few left the potential's cell as it was.", "In our tests the cohesive energies of 22 transition metals missed by 0.4 eV per atom on average, and a compound carries its elements' errors in proportion.", "The states at the Fermi level are averaged over about 0.1 eV.", "A label such as Ta1 counts that element's sites, in the structure's order.", "The formation energy is relative to bcc Ba, bcc Ta and O₂ molecules.", "Our list of phases has no other structure of this formula, so none was compared."], "structure": {"cell": {"a": 4.182, "c": 8.185}, "sites": [["Ba", "1a", 0, 0, 0], ["Ta", "2e", 0, 0.5, 0.5], ["Ta", "2h", 0.5, 0.5, 0.2553], ["O", "1b", 0, 0, 0.5], ["O", "1c", 0.5, 0.5, 0], ["O", "4i", 0, 0.5, 0.2411]], "relaxed_in": "r²SCAN", "before_relaxation": {"source": "a calculated one from the Alexandria database", "space_group": "P4/mmm", "cell": {"a": 4.214, "c": 8.27}, "sites": [["Ba", "1a", 0, 0, 0], ["Ta", "2e", 0, 0.5, 0.5], ["Ta", "2h", 0.5, 0.5, 0.2552], ["O", "1b", 0, 0, 0.5], ["O", "1c", 0.5, 0.5, 0], ["O", "4i", 0, 0.5, 0.242]]}}, "values": {"formation_energy_eV_per_atom": -2.67, "energy_above_hull_meV_per_atom": 18, "cohesive_energy_eV_per_atom": 7.3, "band_gap_eV": 0.0, "states_at_fermi_level_per_eV_per_atom": 0.17, "unenhanced_sommerfeld_coefficient_mJ_per_K2_per_mol_of_atoms": 0.41, "density_g_per_cm3": 11.1, "volume_Å3_per_atom": 13.01, "magnetic_order": "none", "formation_energy_with_spin_orbit_eV_per_atom": -2.666, "band_gap_with_spin_orbit_eV": 0.0, "states_at_fermi_level_with_spin_orbit_per_eV_per_atom": 0.16, "dimensions_of_bonding": 3, "is_polar": false, "nearest_neighbours_Å": {"Ta–O": 2.09, "Ba–O": 2.87}, "neighbours": {"Ba": "12 O (8 at 2.87 and 4 at 2.96 Å) [BaO₁₂ cuboctahedron]", "Ta1": "4 O (2 at 2.09 and 2 at 2.12 Å) and 8 Ta (4 at 2.90 and 4 at 2.96 Å)", "Ta2": "5 O at 2.09 Å and 4 Ta at 2.90 Å [TaO₅ square pyramid]", "O1": "4 Ta at 2.09 Å", "O2": "2 Ta at 2.09 Å (180° apart) and 4 Ba at 2.96 Å", "O3": "3 Ta (2 at 2.09 and 1 at 2.12 Å) and 2 Ba at 2.87 Å"}, "shortest_distances_of_other_pairs_Å": {"Ba–Ta": 3.62}, "lowest_mixture_of_other_formulas": [{"formula": "BaTa2O6", "space_group": "Pbam", "share_of_atoms": 0.818, "formation_energy_eV_per_atom": -3.283, "structure_is_by_analogy": true}, {"formula": "Ta", "space_group": "P-42_1m", "share_of_atoms": 0.182, "formation_energy_eV_per_atom": -0.01, "lies_below_the_elements_reference": true, "structure_is_from": "the Materials Project"}], "energy_above_that_mixture_meV_per_atom": 18}, "notes_on_the_results": {"notes": ["Through its 12 O, Ba shares faces with 4 Ba and 8 Ta, and corners with 4 Ba and 8 Ta. Through its 4 O, Ta1 shares corners with 4 Ba and 10 Ta (Ta–O–Ta 87 to 180°). Through its 5 O, Ta2 shares faces with 4 Ba, and corners with 9 Ta (Ta–O–Ta 87 to 180°).", "The relaxed crystal is itself among the listed phases, one built by analogy with a form of BaNb₄O₆.", "No lower state came from starting with parallel or opposed spins."]}, "run_times": {"relaxation_and_ground_state": ["The learned potential PET-MAD, first guess at the structure, which DFT may not use (11 atoms): 11 s on 4 vCPUs (Intel Xeon).", "r²SCAN single point, 12 runs: from 7 s (11 atoms, 128 k-points, light settings) to 25 s (11 atoms, 128 k-points, spin-polarised, light settings) on 4 vCPUs, summing to 2.5 min.", "r²SCAN relaxation (11 atoms, 294 k-points, 5 steps): 17 s on 4 vCPUs (Intel Xeon Platinum 8488C).", "r²SCAN single point with band energies (11 atoms, 294 k-points, bands at 160 k-points): 7 s on 16 vCPUs (AMD EPYC).", "r²SCAN single point with density of states (11 atoms, 128 k-points, 1,024-point k-mesh for the density of states): 24 s on 4 vCPUs (Intel Xeon).", "r²SCAN+SOC single point with density of states (11 atoms, 128 k-points, 1,024-point k-mesh for the density of states): 16 s on 16 vCPUs (AMD EPYC).", "Together these used 20 vCPU-minutes."]}}